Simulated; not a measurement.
{"formula": "C13H9BrN4", "space_group": "Cc", "property": "band gap", "method": {"name": "HSE06, without phonons or spin–orbit coupling, but for the values that name the coupling", "program": "dft", "known_error": ""}, "notes": ["HSE06's band edges were sought on its k-mesh, at points where the ground state's bands lie at or near their edges, and where its own levels pointed to a narrower gap. So a place that symmetry doesn't fix is usually taken from those bands, and is only rough.", "Coordinates of k are in the reciprocal axes of the conventional cell."], "structure": {"cell": {"a": 10.846, "b": 10.996, "c": 9.693, "beta": 93.03}, "sites": [["C", "4a", 0, 0.0684, 0], ["C", "4a", 0.0168, 0.2754, 0.0799], ["C", "4a", 0.0314, 0.1515, 0.1047], ["C", "4a", 0.1906, 0.2966, 0.6129], ["C", "4a", 0.2096, 0.3901, 0.7078], ["C", "4a", 0.2168, 0.1764, 0.6464], ["C", "4a", 0.2535, 0.3619, 0.8411], ["C", "4a", 0.2604, 0.1483, 0.7794], ["C", "4a", 0.2776, 0.2412, 0.8756], ["C", "4a", 0.3928, 0.2225, 0.2129], ["C", "4a", 0.441, 0.2664, 0.3465], ["C", "4a", 0.4557, 0.3909, 0.3713], ["C", "4a", 0.4716, 0.1833, 0.4518], ["H", "4a", 0.0084, 0.0285, 0.5193], ["H", "4a", 0.0386, 0.3412, 0.1608], ["H", "4a", 0.0667, 0.1199, 0.2052], ["H", "4a", 0.1902, 0.4836, 0.6793], ["H", "4a", 0.2061, 0.105, 0.5699], ["H", "4a", 0.2675, 0.4327, 0.9177], ["H", "4a", 0.2835, 0.0554, 0.8063], ["H", "4a", 0.4314, 0.4549, 0.2894], ["H", "4a", 0.4591, 0.0868, 0.4334], ["N", "4a", 0.3213, 0.2114, 0.0114], ["N", "4a", 0.3359, 0.0971, 0.0537], ["N", "4a", 0.3551, 0.293, 0.1069], ["N", "4a", 0.3813, 0.1027, 0.1807], ["Br", "4a", 0.1253, 0.3323, 0.4317]], "relaxed_in": "r²SCAN+rVV10", "starting_structure": "a measured one from the Crystallography Open Database"}, "values": {"band_gap_eV": 3.75, "gap_type": "indirect, but nearly direct", "valence_top_at": "zone-boundary point k = (0, 1, 0)", "conduction_bottom_at": "near k = (0.32, 0, −0.28)", "least_direct_gap_eV": 3.76, "least_direct_gap_at": "Γ", "band_gap_with_spin_orbit_eV": 3.75}, "ground_state": {"method": "r²SCAN+rVV10", "program": "dft", "energy_above_hull_meV_per_atom": 318, "band_gap_eV": 3.02, "magnetic_order": "none"}, "notes_on_the_results": {"notes": ["Spin–orbit coupling doesn't change the gap in r²SCAN on this structure, and so is taken not to change HSE06's.", "The remaining notes are on the crystal's structure and ground state.", "Its volume ends 7% smaller than in the measured structure from which it began. The calculation leaves out thermal and zero-point expansion."]}, "run_times": {"this_property": ["HSE06 single point with band energies (54 atoms, 12 k-points, bands at 5 k-points): 82 s on 16 vCPUs (Intel Xeon).", "r²SCAN single point, 2 runs (54 atoms): 14 s (18 k-points) and 21 s (75 k-points) on 16 vCPUs (Intel Xeon).", "r²SCAN single point with band energies, 2 runs (54 atoms, 18 k-points): 22 s (bands at 30 k-points) and 34 s (bands at 53 k-points) on 16 vCPUs (Intel Xeon).", "r²SCAN+SOC single point with band energies (54 atoms, 18 k-points, with a search for the band edges over many further k-points): 62 s on 16 vCPUs (AMD EPYC).", "Together these used 63 vCPU-minutes.", "Of these, the runs added for a study of the band edges with spin–orbit coupling (methods run: r²SCAN, r²SCAN+SOC) used 41 vCPU-minutes.", "A calculation may also rest on runs that weren't added for it."]}}